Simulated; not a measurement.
{"formula": "Ti2Ni9Sn", "space_group": "P4/mmm", "property": "orbital make-up of the electronic states", "method": {"name": "r²SCAN, with Löwdin's projections of the states", "program": "our DFT code", "known_error": "In our tests on 61 crystals, our DFT code and VASP agreed within 0.05 eV on a centre and 1 point on a share nine times in ten, but another choice of orbitals often changes a share by 10 to 60% of itself, and typically moves a centre by 0.1 eV, or by 0.3 for an early metal's d and 0.7 for a metal's p."}, "notes": ["Our DFT code projects the states on free atoms' orbitals, made orthogonal by Löwdin's method, and our own script averages over energy, so counts and shares are approximate.", "A shell's centre is the mean energy of the middle 80% of its filled states, over all its element's atoms, and its marks are the means around their 10% and 90% points. Its count includes its share of the bonds, so a formally empty shell has one too.", "Energies are from the Fermi level, and states are counted down to −12 eV, or −17 for Ti 3d, Sn 5s and Sn 5p. A shell may have gaps between its marks, so its centre is a mean and needn't be a level. Weight in a distant band can pull a mark far out, and the centre too.", "Densities of states are of both spins, and are converged to about 5%, except beside narrow peaks and in dips. Those at the Fermi level are averaged over about 0.1 eV, so beside a steep edge they take in its tail.", "The rest of the states lies in shells that aren't named, such as most elements' outer s, or in no orbital, as between the atoms. Most metals' empty p shells aren't projected on, so their neighbours' counts and shares take in part of that weight.", "These states are calculated without spin–orbit coupling, which would split Sn 5p."], "values": {"filled_shells": {"Ti 3d": {"electrons_per_atom": 2.9, "centre_eV": -2.83, "lower_mark_eV": -4.6, "upper_mark_eV": -1.0}, "Ni 3d": {"electrons_per_atom": 8.9, "centre_eV": -2.11, "lower_mark_eV": -3.8, "upper_mark_eV": -0.8}, "Sn 5s": {"electrons_per_atom": 1.5, "centre_eV": -8.76, "lower_mark_eV": -11.0, "upper_mark_eV": -3.1}, "Sn 5p": {"electrons_per_atom": 3.0, "centre_eV": -4.77, "lower_mark_eV": -7.3, "upper_mark_eV": -1.9}}, "states_at_the_fermi_level_per_eV_per_atom": 0.16, "mean_states_per_eV_per_atom_in_ranges_from_the_fermi_level": {"−1.5 to 0 eV": 1.61, "−0.3 to 0 eV": 0.46, "0 to 0.3 eV": 0.16, "0 to 1.5 eV": 0.8}, "shares_at_the_fermi_level_percent": {"Ni 3d": 62, "Sn 5p": 12, "Ti 3d": 11, "Sn 5s": 1, "the rest": 14}, "states_at_the_fermi_level_per_eV_per_atom_of_its_element": {"Ti 3d": 0.1, "Ni 3d": 0.13, "Sn 5s": 0.017, "Sn 5p": 0.22}}, "structure": {"cell": {"a": 3.614, "c": 10.812}, "sites": [["Ti", "2g", 0, 0, 0.3368], ["Ni", "1c", 0.5, 0.5, 0], ["Ni", "2e", 0, 0.5, 0.5], ["Ni", "2h", 0.5, 0.5, 0.3366], ["Ni", "4i", 0, 0.5, 0.1759], ["Sn", "1a", 0, 0, 0]], "relaxed_in": "r²SCAN", "starting_structure": "a calculated one from the Alexandria database"}, "ground_state": {"method": "r²SCAN", "program": "our DFT code", "energy_above_hull_meV_per_atom": 4, "magnetic_order": "none"}, "notes_on_the_results": {"notes": ["Within 1.5 eV of the Fermi level the density of states, per eV and atom and averaged over about 0.1 eV, is highest (3.06) at −1.40 eV. Within 1.5 eV of the Fermi level it is lowest (0.15) at +0.10 eV."]}, "run_times": {"this_property": ["Our DFT code, r²SCAN single point with density of states (12 atoms, 400 k-points, 1,944-point k-mesh for the density of states): 28 s on 16 vCPUs (AMD EPYC)."]}}